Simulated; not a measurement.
{"property": "binding energies and charge levels of a defect pair", "host": "bixbyite In₂O₃", "formula": "In2O3", "space_group": "Ia-3", "defect": "C on a site of O next to Hf on a site of In", "symbol": "C_O–Hf_In", "method": "The defects' values and the gaps are calculated by DFT, and not measured. The main ones are the hybrid HSE06's, with PBE0's and r²SCAN's beside them where those were obtained. The program is the DFT code, a plane-wave PAW code, at 420 eV, with one mean-value k-point in each supercell. In every functional the cell is held at r²SCAN's lattice, and the host's sites and the distances between them are r²SCAN's. At each charge r²SCAN relaxed many starts in the small cell (sites, bonds made or broken, spins and random moves), and the best of those in the main cell. HSE06 then relaxed the best few at the charges that might be stable, with further starts where a carrier might settle on one atom. PBE0, whose gap is wider, relaxed HSE06's lowest states again. Charged cells have Kumagai and Oba's correction (Phys. Rev. B 89, 195205), by our own code, with the static permittivity. Band edges are the perfect crystal's in the same functional, a hybrid's from a coarse mesh plus r²SCAN's change to a fine one, and they aren't shifted to the measured gap. As a check of the size, r²SCAN's lowest structures were relaxed again in the large cell. There is no spin–orbit coupling, dispersion term or vibrational energy. Each run's spin is collinear and fixed. Open shells with no net spin were tried only on dangling bonds in a covalent crystal, or where some moments had turned over by themselves. Holes on separate anions were mostly tried only with parallel spins, so their net spin is undecided.", "known_error": "Against 60 measured levels of pairs, most of them in Si and none a deep one in an oxide, this method's HSE06 missed by 0.09 eV on average and by at most 0.42, so close levels or spins may be in the wrong order, and 14 of the 60 came out metastable or at or beyond a band's edge. Against 18 measured binding energies HSE06 missed by 0.21 eV on average and by at most 0.74, nearly always binding too strongly. Other functionals' values weren't checked against measurements. Levels in wide-gap oxides and nitrides are probably less sure, since they move with the share of exact exchange. The large cell moved about 95% of r²SCAN's levels and bindings by 0.09 eV or less, though it tends to move a layered host's further. Searching 61 defects again, with three times the random moves, found a lower state in HSE06 for 5 of them, by 0.2 to 0.5 eV, and at 7 of 183 stable charges.", "definitions": "The two parts are nearest neighbours of their kinds of site, except where an atom has left its site and joins them, and an interstitial lies beside its partner or on an atom beside it. A binding energy is the separate parts' energy less the pair's, so it's positive where they attract. At a fixed charge the parts share it in the cheapest way that their counted states allow, which may leave a hole (h⁺) or an electron (e⁻) to the crystal. At a given Fermi level each has its own stable charge, and electrons come and go at that level. A neutral defect is the lowest of its neutral state and its charged ones with their carriers given to the crystal, at the band's edge or self-trapped. Each charge has the lowest sites, shape and spin that were found for it, so a level may join states on unlike sites. Levels are thermodynamic. Stable charges, structures and unlabelled values are HSE06's. A level at or just beyond an edge is of a localised state, and may lie inside the real gap, above all where HSE06's is too narrow. Another functional's values are for the same charges, from its own valence band, and may lie outside its own gap. They're left out where no such state was obtained in it, or its lowest isn't counted. A state isn't counted if a carrier has over 30% of its weight spread on the far half of the atoms, so shallow, hydrogen-like levels are missing, and such a donor or acceptor shows as charged across the gap. Nor is one in which the host breaks down at an extreme charge, by joining its anions with more holes than the parts bring or by further atoms leaving their sites, though most that have a milder charge's shape do count, as do most pairs with v_O at +2. Such states weren't searched in full. A state's energy is its cell's less the perfect cell's, with its electrons exchanged at the valence band's top and no reservoir for its atoms. Its nearest atoms are in Å from its middle. An atom's moment is the spin in its share of the cell, which can be a neighbour's dangling bond's. A small v is a vacancy.", "notes_with_values_in_HSE06_unless_they_name_another_method": ["Some of these results are doubtful; see the notes after them."], "band_gap_eV": {"HSE06": 2.6, "PBE0": 3.3, "r2SCAN": 1.66}, "binding_energies": {"at_fixed_charge": [{"reaction": "C_O(+6) + Hf_In(+1) → C_O–Hf_In(+7)", "binding_eV": {"HSE06": -2.37, "PBE0": -2.38, "r2SCAN": -2.18, "r2SCAN_in_the_large_cell": -2.18}}, {"reaction": "C_O(+4) + Hf_In(+1) → C_O–Hf_In(+5)", "binding_eV": {"HSE06": -1.71, "PBE0": -1.71, "r2SCAN": -1.65, "r2SCAN_in_the_large_cell": -1.57}}, {"reaction": "C_O(+2) + Hf_In(+1) + e⁻ → C_O–Hf_In(+2)", "binding_eV": {"HSE06": -0.49}}, {"reaction": "C_O(+2) + Hf_In(+1) + 3 e⁻ → C_O–Hf_In(0)", "binding_eV": {"HSE06": -0.28}}], "by_fermi_level_in_HSE06": [{"fermi_level": "the host's own trapped hole's", "reaction": "C_O(+6) + Hf_In(+1) → C_O–Hf_In(+7)", "binding_eV": {"HSE06": -2.37}}, {"fermi_level": "mid-gap", "reaction": "C_O(+6) + Hf_In(+1) + 2 e⁻ → C_O–Hf_In(+5)", "binding_eV": {"HSE06": -1.79}}, {"fermi_level": "the conduction band's bottom", "reaction": "C_O(+2) + Hf_In(+1) + 3 e⁻ → C_O–Hf_In(0)", "binding_eV": {"HSE06": -0.28}}], "between_neutral_defects_in_HSE06": {"binding_eV": {"HSE06": -0.28}, "with_their_carriers_in_the_crystal": ["C_O(+2)", "Hf_In(+1)"]}}, "stable_charges_in_HSE06": [7, 5, 2, 0], "charge_transition_levels": [{"transition": "(+7/+5)", "above_valence_band_eV": {"HSE06": 1.01, "PBE0": 1.38, "r2SCAN": 0.13, "r2SCAN_in_the_large_cell": 0.11}, "below_conduction_band_in_HSE06_eV": 1.59}, {"transition": "(+5/+2)", "above_valence_band_eV": {"HSE06": 1.96, "PBE0": 2.34, "r2SCAN": 1.13, "r2SCAN_in_the_large_cell": 1.2}, "below_conduction_band_in_HSE06_eV": 0.65}, {"transition": "(+2/0)", "above_valence_band_eV": {"HSE06": 2.5, "PBE0": 2.88, "r2SCAN": 1.66, "r2SCAN_in_the_large_cell": 1.68}, "below_conduction_band_in_HSE06_eV": 0.11}], "levels_of_metastable_charges_between": [{"transition": "(+7/+6)", "above_valence_band_eV": {"HSE06": 1.25, "r2SCAN": 0.42}, "below_conduction_band_in_HSE06_eV": 1.35}, {"transition": "(+6/+5)", "above_valence_band_eV": {"HSE06": 0.78, "r2SCAN": -0.17}, "below_conduction_band_in_HSE06_eV": 1.83}, {"transition": "(+5/+4)", "above_valence_band_eV": {"HSE06": 1.98, "PBE0": 2.36, "r2SCAN": 1.13}, "below_conduction_band_in_HSE06_eV": 0.62}, {"transition": "(+4/+3)", "above_valence_band_eV": {"HSE06": 1.98, "r2SCAN": 1.08}, "below_conduction_band_in_HSE06_eV": 0.62}, {"transition": "(+3/+2)", "above_valence_band_eV": {"HSE06": 1.91, "r2SCAN": 1.19}, "below_conduction_band_in_HSE06_eV": 0.7}, {"transition": "(+2/+1)", "above_valence_band_eV": {"HSE06": 2.59, "r2SCAN": 1.82}, "below_conduction_band_in_HSE06_eV": 0.01}, {"transition": "(+1/0)", "above_valence_band_eV": {"HSE06": 2.4, "r2SCAN": 1.49}, "below_conduction_band_in_HSE06_eV": 0.2}], "levels_at_or_just_beyond_an_edge_in_HSE06": [{"transition": "(0/-1)", "above_valence_band_eV": {"HSE06": 2.81, "PBE0": 3.2, "r2SCAN": 2.16, "r2SCAN_in_the_large_cell": 2.17}, "below_conduction_band_in_HSE06_eV": -0.21, "below_conduction_band_in_PBE0_eV": 0.1}], "parts_alone": {"C_O": {"stable_charges_in_HSE06": [6, 4, 2], "charge_transition_levels": [{"transition": "(+6/+4)", "above_valence_band_eV": {"HSE06": 1.34, "PBE0": 1.72, "r2SCAN": 0.39, "r2SCAN_in_the_large_cell": 0.41}, "below_conduction_band_in_HSE06_eV": 1.26}, {"transition": "(+4/+2)", "above_valence_band_eV": {"HSE06": 2.24, "PBE0": 2.63, "r2SCAN": 1.45}, "below_conduction_band_in_HSE06_eV": 0.36}], "levels_of_metastable_charges_between": [{"transition": "(+6/+5)", "above_valence_band_eV": {"HSE06": 1.45, "PBE0": 1.84, "r2SCAN": 0.59, "r2SCAN_in_the_large_cell": 0.53}, "below_conduction_band_in_HSE06_eV": 1.16}, {"transition": "(+5/+4)", "above_valence_band_eV": {"HSE06": 1.24, "PBE0": 1.6, "r2SCAN": 0.19, "r2SCAN_in_the_large_cell": 0.3}, "below_conduction_band_in_HSE06_eV": 1.36}, {"transition": "(+3/+2)", "above_valence_band_eV": {"HSE06": 1.51, "r2SCAN": 0.74}, "below_conduction_band_in_HSE06_eV": 1.1}], "levels_at_or_just_beyond_an_edge_in_HSE06": [{"transition": "(+2/-1)", "above_valence_band_eV": {"HSE06": 2.73, "PBE0": 3.11, "r2SCAN": 1.87}, "below_conduction_band_in_HSE06_eV": -0.13, "below_conduction_band_in_PBE0_eV": 0.19}]}, "Hf_In": {"stable_charges_in_HSE06": [1], "charge_transition_levels": []}}, "states": [{"method": "HSE06", "charge": 7, "stable_for_fermi_levels_eV": [0.0, 1.01], "net_spin_μB": 0, "structure": "One C lies between the sites, with 3 O at 1.27 to 1.28 Å. One Hf lies on a 6-fold site of In, with 5 O at 1.96 to 2.30 Å. A 4-fold site of O is empty, 4.34 Å from the C and 2.39 Å from the Hf. Those two atoms are 3.04 Å apart. Of the host's other atoms, these have drawn apart: In–O from 2.21 to 3.38 Å.", "energy_eV": {"HSE06": -9816.899}, "of_which_Kumagai_Oba_correction_eV": 7.117, "nearest_atoms": ["C -2.30 0.50 -0.25", "Hf 0.58 0.61 0.72", "O -2.92 1.09 0.69", "O -2.76 -0.54 -0.80", "O -1.20 0.99 -0.69", "O 2.15 1.11 1.79", "O -0.34 -1.06 1.25", "O -0.62 1.71 1.89", "O 1.49 1.18 -0.99", "In 3.23 0.12 -1.81", "In 3.31 -2.60 0.54", "In 0.86 -2.63 -2.22", "O 2.09 -1.10 -3.08", "In -1.95 0.05 -2.84", "O 2.16 -3.72 -0.86", "O 4.35 -1.45 -0.91", "In -4.76 -0.33 0.57", "In -1.81 3.06 0.64", "O -3.25 -1.34 1.81"], "next_state_found": {"method": "HSE06", "higher_by_eV": {"HSE06": 0.43}, "net_spin_μB": 0, "structure": "One C lies between the sites, with 3 O at 1.26 to 1.28 Å and 1 Hf at 2.67 Å. One Hf lies on a 6-fold site of In, with 6 O at 1.96 to 2.31 Å and 1 C at 2.67 Å. A 4-fold site of O is empty, 2.97 Å from the C and 4.40 Å from the Hf. Those two atoms are 2.67 Å apart. Of the host's other atoms, these have drawn apart: O–In from 2.21 to 3.49 Å."}}, {"method": "HSE06", "charge": 6, "stable_for_fermi_levels_eV": null, "net_spin_μB": 1, "structure": "One C lies between the sites, with 4 O at 1.37 to 1.42 Å and 1 Hf at 2.72 Å. One Hf lies on a 6-fold site of In, with 5 O at 1.91 to 2.20 Å and 1 C at 2.72 Å. A 4-fold site of O is empty, 2.59 Å from the C and 2.46 Å from the Hf. Those two atoms are 2.72 Å apart. Of the host's other atoms, these have drawn apart: In–O from 2.23 to 2.95 Å, O–In from 2.21 to 3.34 Å and In–O from 2.21 to 3.36 Å. Its largest moments, in μB, are 0.19 on In and 0.14 on In.", "energy_eV": {"HSE06": -9815.651}, "of_which_Kumagai_Oba_correction_eV": 5.486}, {"method": "HSE06", "charge": 5, "stable_for_fermi_levels_eV": [1.01, 1.96], "net_spin_μB": 0, "structure": "One O lies between the sites, with 1 C at 1.26 Å, 2 O at 2.15 to 2.69 Å and 2 In at 2.20 to 2.37 Å. One C lies between the sites, with 2 O at 1.26 to 1.28 Å and 1 In at 2.19 Å. One Hf lies on a 6-fold site of In, with 5 O at 1.94 to 2.13 Å. A 4-fold site of O is empty, 2.24 Å from the O, 1.76 Å from the C and 2.43 Å from the Hf. A 4-fold site of O is empty, 1.30 Å from the O, 2.54 Å from the C and 5.36 Å from the Hf. The two empty sites are 3.30 Å apart.", "energy_eV": {"HSE06": -9814.873}, "of_which_Kumagai_Oba_correction_eV": 3.889, "nearest_atoms": ["O -0.21 -1.07 0.68", "C -0.99 -0.70 -0.24", "Hf 1.14 2.39 -1.79", "O -2.09 -1.36 -0.32", "O 2.59 3.24 -2.74", "O 0.40 1.02 -3.08", "O 2.38 1.29 -0.61", "O 0.29 3.34 -0.18", "O -0.14 3.71 -2.86", "In -1.15 -0.21 -2.37", "In 1.64 0.10 0.96", "In -1.22 2.37 0.99", "In -1.28 -0.22 3.11", "In -1.36 -3.11 1.01", "In 1.16 -2.98 3.59", "O -0.11 -1.42 4.35", "O 0.20 1.15 2.15", "O -0.14 -4.16 2.29", "O -2.50 -1.82 2.29", "O 2.52 -1.47 -0.03", "O 0.10 -3.77 -0.50"], "next_state_found": {"method": "HSE06", "higher_by_eV": {"HSE06": 0.1}, "net_spin_μB": 0, "structure": "One C lies between the sites, with 3 O at 1.26 to 1.28 Å and 1 Hf at 2.66 Å. One Hf lies 0.33 Å from a 6-fold site of In, with 6 O at 1.97 to 2.29 Å and 1 C at 2.66 Å. A 4-fold site of O is empty, 3.11 Å from the C and 4.44 Å from the Hf. Those two atoms are 2.66 Å apart. Of the host's other atoms, these have drawn apart: O–In from 2.21 to 3.33 Å."}}, {"method": "HSE06", "charge": 4, "stable_for_fermi_levels_eV": null, "net_spin_μB": 1, "structure": "One O lies between the sites, with 1 C at 1.36 Å, 3 In at 2.14 to 2.69 Å and 2 O at 2.21 to 2.65 Å. One C lies between the sites, with 2 O at 1.36 to 1.37 Å and 2 In at 2.23 to 2.60 Å. One Hf lies on a 6-fold site of In, with 5 O at 1.95 to 2.14 Å. A 4-fold site of O is empty, 2.20 Å from the O, 1.42 Å from the C and 2.39 Å from the Hf. A 4-fold site of O is empty, 1.27 Å from the O, 2.60 Å from the C and 5.33 Å from the Hf. The two empty sites are 3.30 Å apart. Its largest moments, in μB, are 0.49 on C, 0.13 on O and 0.11 on O.", "energy_eV": {"HSE06": -9812.893}, "of_which_Kumagai_Oba_correction_eV": 2.524}, {"method": "HSE06", "charge": 3, "stable_for_fermi_levels_eV": null, "net_spin_μB": 0, "structure": "One C lies between the sites, with 1 O at 1.27 Å and 2 In at 2.14 to 2.31 Å. One Hf lies 0.30 Å from a 6-fold site of In, with 6 O at 2.01 to 2.20 Å. A 4-fold site of O is empty, 1.23 Å from the C and 4.24 Å from the Hf. Those two atoms are 3.09 Å apart. Of the host's other atoms, these have drawn apart: In–O from 2.23 to 3.10 Å.", "energy_eV": {"HSE06": -9810.91}, "of_which_Kumagai_Oba_correction_eV": 1.512}, {"method": "HSE06", "charge": 2, "stable_for_fermi_levels_eV": [1.96, 2.5], "net_spin_μB": 1, "structure": "One C lies between the sites, with 1 O at 1.39 Å and 2 In at 2.11 to 2.29 Å. One Hf lies on a 6-fold site of In, with 6 O at 2.01 to 2.21 Å. A 4-fold site of O is empty, 1.07 Å from the C and 4.12 Å from the Hf. Those two atoms are 3.13 Å apart. Of the host's other atoms, these have drawn apart: In–O from 2.23 to 3.13 Å. Its largest moments, in μB, are 0.63 on C and 0.14 on O.", "energy_eV": {"HSE06": -9809.003}, "of_which_Kumagai_Oba_correction_eV": 0.722, "nearest_atoms": ["C -0.65 -0.03 -0.34", "Hf 2.12 0.71 0.91", "O 0.24 0.99 -0.02", "O 1.13 -0.73 1.91", "O 3.59 1.51 2.09", "O 3.12 -0.74 -0.13", "In -0.61 0.38 -2.41", "In -0.41 -2.01 0.76", "O 3.04 1.93 -0.60", "O 0.91 2.01 2.22", "In -3.01 0.15 0.85", "In -2.76 -2.22 -1.86", "O -4.03 -1.09 -0.64", "O -1.89 -3.32 -0.24", "O -1.81 -1.09 2.23", "O -2.02 -0.85 -3.39", "O -1.90 1.67 1.84"], "next_state_found": {"method": "HSE06", "higher_by_eV": {"HSE06": 0.32}, "net_spin_μB": 1, "structure": "One C lies 0.71 Å from a 4-fold site of O, with 1 O at 1.41 Å, 1 Hf at 2.14 Å and 2 In at 2.28 to 2.43 Å. One Hf lies 0.31 Å from a 6-fold site of In, with 5 O at 2.06 to 2.11 Å and 1 C at 2.14 Å. Those two atoms are 2.14 Å apart. Of the host's other atoms, these have drawn apart: In–O from 2.23 to 3.21 Å. Its largest moments, in μB, are 0.57 on C and 0.16 on O."}}, {"method": "HSE06", "charge": 1, "stable_for_fermi_levels_eV": null, "net_spin_μB": 0, "structure": "One C lies 0.65 Å from a 4-fold site of O, with 1 O at 1.57 Å, 1 Hf at 2.11 Å and 2 In at 2.22 Å. One Hf lies on a 6-fold site of In, with 5 O at 2.07 to 2.15 Å and 1 C at 2.11 Å. Those two atoms are 2.11 Å apart. Of the host's other atoms, these have drawn apart: In–O from 2.23 to 3.13 Å.", "energy_eV": {"HSE06": -9806.412}, "of_which_Kumagai_Oba_correction_eV": 0.228}, {"method": "HSE06", "charge": 0, "stable_for_fermi_levels_eV": [2.5, 2.6], "net_spin_μB": 1, "structure": "One Hf lies on a 6-fold site of In, with 5 O at 2.05 to 2.22 Å and 1 C at 2.18 Å. One C lies on a 4-fold site of O, with 3 In at 2.14 to 2.39 Å and 1 Hf at 2.18 Å. Those two atoms are 2.18 Å apart. Its largest moments, in μB, are 0.68 on C.", "energy_eV": {"HSE06": -9804.008}, "of_which_Kumagai_Oba_correction_eV": 0, "nearest_atoms": ["Hf 0.80 -0.34 0.66", "C -0.80 0.34 -0.66", "O -0.29 -1.85 1.53", "O 1.88 -1.81 -0.32", "O 2.34 0.47 1.89", "In -1.77 -0.64 -2.30", "In -1.79 1.87 0.52", "O -0.35 0.82 2.12", "O 1.93 0.90 -0.79", "In 0.41 1.92 -1.98", "O -2.80 -1.81 -0.73", "O -0.32 0.61 -3.59", "O -0.32 3.29 -0.42"]}, {"method": "HSE06", "charge": -1, "stable_for_fermi_levels_eV": null, "net_spin_μB": 0, "structure": "One C lies on a 4-fold site of O, with 3 In at 2.11 to 2.18 Å and 1 Hf at 2.13 Å. One Hf lies on a 6-fold site of In, with 5 O at 2.08 to 2.24 Å and 1 C at 2.13 Å. Those two atoms are 2.13 Å apart.", "energy_eV": {"HSE06": -9801.2}, "of_which_Kumagai_Oba_correction_eV": 0.056}], "search": {"charges_tried": [-3, -2, -1, 0, 1, 2, 3, 4, 5, 6, 7, 8], "r2SCAN_relaxations_in_the_small_cell": 627, "r2SCAN_relaxations_in_the_main_cell": 70, "HSE06_relaxations": 45}, "host_crystal": {"lattice": "relaxed in r²SCAN", "primitive_cell_Å": ["5.0785 5.0785 5.0785", "5.0785 -5.0785 -5.0785", "-5.0785 5.0785 -5.0785"], "atoms_Å": ["In 0.0000 0.0000 0.0000", "In 0.0000 5.0785 0.0000", "In 0.0000 0.0000 -5.0785", "In 5.0785 0.0000 0.0000", "In -2.1945 5.0785 -2.5393", "In 7.2731 0.0000 -2.5393", "In 2.1945 0.0000 -2.5393", "In 2.8840 5.0785 -2.5393", "In 2.5393 2.8840 0.0000", "In 2.5393 2.1945 -5.0785", "In 7.6178 2.1945 0.0000", "In -2.5393 2.8840 -5.0785", "In 0.0000 2.5393 -7.2731", "In 5.0785 2.5393 2.1945", "In 5.0785 2.5393 -2.8840", "In 0.0000 2.5393 -2.1945", "O 0.9685 1.4232 -3.7361", "O 4.1100 3.6553 -1.3424", "O -0.9685 3.6553 -3.7361", "O 6.0471 1.4232 -1.3424", "O 0.9685 8.7339 -1.3424", "O 4.1100 -3.6553 -3.7361", "O -0.9685 6.5017 -1.3424", "O 6.0471 -1.4232 -3.7361", "O 1.3424 6.0471 -3.6553", "O 3.7361 -0.9685 -1.4232", "O 1.3424 4.1100 -1.4232", "O 3.7361 0.9685 -3.6553", "O 3.7361 6.0471 3.6553", "O 1.3424 -0.9685 -8.7339", "O 3.7361 4.1100 1.4232", "O 1.3424 0.9685 -6.5017", "O 1.4232 6.4210 0.9685", "O 3.6553 -1.3424 -6.0471", "O 3.6553 6.4210 -0.9685", "O 1.4232 -1.3424 -4.1100", "O 3.6553 3.7361 -4.1100", "O 1.4232 1.3424 -0.9685", "O 1.4232 3.7361 -6.0471", "O 3.6553 1.3424 0.9685"], "static_permittivity_in_r2SCAN_xx_yy_zz": [10.5, 10.5, 10.5], "supercells": {"small": {"atoms": 80, "nearest_image_Å": 10.2}, "main": {"atoms": 160, "nearest_image_Å": 14.4, "matrix": [[-1, 1, 0], [-1, -1, -2], [-1, -2, -1]], "k_point": [-0.02, 0.52, -0.25]}, "large": {"atoms": 320, "nearest_image_Å": 17.6}}}, "notes_on_the_results": {"notes_with_values_in_HSE06_unless_they_name_another_method": ["C_O–Hf_In(+7) moves, in r²SCAN, by -0.21 eV in the large cell, so its energy isn't converged with the size.", "C_O–Hf_In(+7) has a charge correction of 7.1 eV, so its energy is less sure.", "C_O–Hf_In(+7) fits a point charge poorly, so its correction may be off by 0.3 eV, by a rough estimate.", "C_O–Hf_In(+5) has more of the host's atoms off their sites than at -1, so its further carriers may be held by the rearranged host as much as by the defect.", "C_O–Hf_In(+5) moves, in r²SCAN, by -0.24 eV in the large cell, so its energy isn't converged with the size.", "C_O–Hf_In(+5) has a charge correction of 3.9 eV, so its energy is less sure.", "C_O–Hf_In(+5) fits a point charge poorly, so its correction may be off by 0.2 eV, by a rough estimate.", "C_O–Hf_In(+2) has rearranged so that its parts' sites are 4.03 Å apart, against 2.14 Å for the nearest such sites, so its binding and levels aren't those of a plain pair on nearest sites. One on neighbouring sites was 0.32 eV higher.", "C_O(+6) moves, in r²SCAN, by -0.20 eV in the large cell, so its energy isn't converged with the size.", "C_O(+6) has a charge correction of 5.0 eV, so its energy is less sure.", "C_O(+6) fits a point charge poorly, so its correction may be off by 0.3 eV, by a rough estimate.", "C_O(+4) has a state in which atoms of the host have joined or left their sites, which isn't counted, whether the host or a guest holds the further holes. It would lie under the less positive charges for a Fermi level below 2.35 eV. The state that is given lies 0.23 eV above it.", "In HSE06 the host traps a hole by itself, 0.11 eV from the band's edge, so a further one that a defect holds no more than 0.05 eV deeper isn't counted."]}, "run_times": ["search of many r²SCAN relaxations, four at a time, in the small cell, 16 runs (80 atoms): 310 to 2,275 s each on 16 vCPUs (AMD EPYC).", "r²SCAN relaxation, in the main cell, 79 runs: 61 to 335 s each on 8 vCPUs (AMD EPYC, Intel Xeon).", "HSE06 band edges, in the primitive cell (40 atoms): 15 s on 32 vCPUs (AMD EPYC).", "r²SCAN band edges, in the primitive cell, 2 runs (40 atoms): 7 to 12 s each on 32 vCPUs (AMD EPYC).", "HSE06 relaxation, in the main cell, 46 runs: 6 to 26 s each on one H100.", "r²SCAN relaxation, in the large cell: 54 s on 32 vCPUs (AMD EPYC).", "r²SCAN relaxation, in the large cell, 6 runs: 6 to 23 s each on one H100.", "PBE0 relaxation, in the main cell, 7 runs: 6 to 11 s each on one H100.", "PBE0 band edges, in the primitive cell (40 atoms): 12 s on 32 vCPUs (AMD EPYC)."]}